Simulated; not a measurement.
{"subject": "Diffusion of one Mg adatom at an A step (with a square microfacet) of Al(111)", "series": ["Adatoms at an A step (with a square microfacet) of Al(111), in which the adatom changes", "Mg adatoms at an A step (with a square microfacet) of metals' close-packed faces, in which the substrate's metal changes"], "substrate": "The cell has Al₈₀ and one adatom, in 11.28 × 11.63 Å at 90°, and is 24.7 Å high. It was cut from the fcc crystal (a = 3.990 Å in r²SCAN+rVV10), with close-packed rows along x, and its lowest 40 atoms are held. The slab is the vicinal (3 2 2) face, whose straight steps have no kinks and lie only four or five rows apart. The clean slab was relaxed in each semilocal method, also from one random shake, which found nothing lower by over 0.02 eV. No other reconstruction was tried, whatever the real face does.", "method": {"r²SCAN+rVV10": "Plane-wave PAW in the DFT code, with a cutoff of 450 eV (the middle of a smooth one), 3 × 3 k-points centred on Γ, Gaussian smearing of 0.15 eV extrapolated to zero, and a dipole correction. Sites and saddles were run without spin, unless a test of each found a lower magnetic state. Each site and saddle is converged to 0.03 eV/Å on DFT's own forces, and each saddle's DFT curvature along its path is negative or nearly zero, unless a doubt says otherwise. Forces had an SCF tolerance of 1e-6 eV an atom, which is looser than the default. Each energy had the default, and the program's search for lower electronic states.", "PBEsol": "Converged in the same way at its own lattice constant (+0.6%), with a cutoff of 420 eV. Its points began at r²SCAN+rVV10's, and it had no search of its own for other sites or paths.", "RPBE": "Converged in the same way at its own lattice constant (+1.9%), with a cutoff of 420 eV. Its points began at r²SCAN+rVV10's, and it had no search of its own for other sites or paths.", "search": "The learned potential PET-MAD-S v1.6.0, corrected to this case's 33 r²SCAN+rVV10 points, proposed the structures. From 19 unlike places it found 5 sites and traced 3 paths between sites, and 2 exchanges with one surface atom, of which DFT followed the lowest if it came within about 0.6 eV of the hops. Every energy here is DFT's, but which sites a saddle joins, and the stability of each point in other directions, rest on that corrected potential.", "left_out": "The energies have no zero-point or thermal part, and no spin–orbit coupling. The cell is neutral, and the surface has no defects but those named."}, "known_errors": ["Against 5 measured barriers along steps, r²SCAN+rVV10's median error is 35% (0.27 eV), and against 10 measured Ehrlich–Schwoebel barriers it is 0.15 eV (120% of their mean size), with 0.68 eV the worst. PBEsol's are 39% and 136%, and RPBE's 30% and 98%. Always guessing the median measured value would err by 18% and 0.05 eV (44%), so both miss our marks. It was noticed afterwards that one measured descent probably counts from a trap at the step's brink. Counted so, r²SCAN+rVV10's median error falls to 0.10 eV (85%), which still misses. Real steps have kinks, at which descent can be easier. On flat faces, mostly of metals, r²SCAN+rVV10's barriers have a median error of 26% against 87 measurements, which misses our mark of 20%.", "Against 26 measured adsorption energies of metal atoms, nearly all on metals, r²SCAN+rVV10's median error is 26% (0.53 eV; always guessing the measured median gives 15%), and it binds too strongly in 21. That misses our mark of 10%.", "A harder search from other starts, begun on another potential, was made for 7 random cases of this sort (1 slower one had not ended, and may do worse). It changed none of 27 barriers by over 0.03 eV, and 1 more had a value in only one of the searches. Rearranged structures are only met by chance, and it met one over 0.1 eV below the usual search's lowest in none of those cases.", "In 4 random cases at steps, one more layer with a finer k-mesh and more vacuum changed barriers by a mean of 0.02 eV (4% of their mean size) and at most 0.05 eV, and adsorption energies by a mean of 0.01 eV (1% or less of their mean size) and at most 0.01 eV. It changed one case's Ehrlich–Schwoebel barriers by more, from +0.09 to -0.06 eV by a hop, and from -0.07 to -0.16 by exchange. Wider terraces weren't tried. "], "meanings": "An adsorption energy is from the clean slab and the free atom, and is negative where the atom binds. The terrace's hop runs along the step, between the first and second rows behind the edge's own. A barrier for descending counts from the lowest site at the brink, or from the terrace's if the brink has none. An Ehrlich–Schwoebel barrier is the descent's saddle less that of the terrace's hop. In an exchange the adatom takes the place of an atom of the edge, and pushes it out to the step's foot. Exchange on the terrace and along the foot isn't covered, though on some (100) faces it is the terrace's easier move.", "energies_eV": {"barrier for hopping on the terrace": {"r²SCAN+rVV10": 0.019, "PBEsol": 0.016}, "barrier for hopping along the step's foot": {"r²SCAN+rVV10": 0.236, "PBEsol": 0.195, "RPBE": 0.195}, "barrier for descending by a hop": {"r²SCAN+rVV10": 0.207, "PBEsol": 0.222, "RPBE": 0.174}, "Ehrlich–Schwoebel barrier, by a hop": {"r²SCAN+rVV10": 0.166, "PBEsol": 0.184, "RPBE": 0.118}, "barrier for descending by exchange": {"r²SCAN+rVV10": 0.114, "PBEsol": 0.11, "RPBE": 0.097}, "Ehrlich–Schwoebel barrier, by exchange": {"r²SCAN+rVV10": 0.072, "PBEsol": 0.073, "RPBE": 0.041}, "energy at the step's foot, from the terrace": {"r²SCAN+rVV10": -0.785, "PBEsol": -0.705, "RPBE": -0.623}, "adsorption energy at the step's foot": {"r²SCAN+rVV10": -1.95, "PBEsol": -1.843, "RPBE": -1.389}}, "agreement_between_methods": ["The barrier for hopping along the step's foot spans 0.041 eV among these 3 methods, or 20% of their mean size.", "The adsorption energy at the step's foot spans 0.561 eV among these 3 methods, or 32% of their mean size.", "Of descent by a hop and descent by exchange, descent by exchange is lower in r²SCAN+rVV10, PBEsol and RPBE.", "They agree on the sign of each energy that more than one of them gives."], "rates_per_second": {"about": "At 25, 100, 250 and 400 °C, for crossing one copy of that saddle from the site that its barrier counts from, by transition-state theory with no tunnelling or recrossing. Every method takes r²SCAN+rVV10's prefactors, which treat the adatom alone, on a held slab, as a quantum harmonic oscillator. The prefactors haven't been checked against measurements, and an error of 0.1 eV in a barrier changes a rate 49-fold at 25 °C and 5.6-fold at 400 °C.", "hopping on the terrace": {"prefactor": "1.5e12, 1.5e12, 1.5e12, 1.5e12 (from vibrations of 1.9, 2.9 and 5.7 THz at the site, and 3.7 and 5.8 THz across the saddle)", "note": "The barrier is under 3 kT from 25 °C in r²SCAN+rVV10, PBEsol and RPBE. The motion is then no longer by separate hops, and the rate is only a scale.", "r²SCAN+rVV10": "7.1e11, 8.2e11, 9.8e11, 1.1e12", "PBEsol": "8.0e11, 9.1e11, 1.0e12, 1.1e12", "RPBE": "8.0e11, 9.1e11, 1.0e12, 1.1e12", "fastest_over_slowest": "1.1, 1.1, 1.1, 1.1"}, "hopping along the step's foot": {"prefactor": "4.5e12, 4.5e12, 4.5e12, 4.5e12 (from vibrations of 4.0, 5.7 and 6.0 THz at the site, and 5.1 and 6.1 THz across the saddle)", "r²SCAN+rVV10": "4.7e8, 2.9e9, 2.4e10, 7.6e10", "PBEsol": "2.3e9, 1.0e10, 5.9e10, 1.5e11", "RPBE": "2.3e9, 1.0e10, 5.9e10, 1.5e11", "fastest_over_slowest": "4.9, 3.6, 2.5, 2"}, "descending by a hop": {"prefactor": "2.4e12, 2.4e12, 2.4e12, 2.4e12 (from vibrations of 2.8, 3.2 and 5.9 THz at the site, and 4.1 and 5.4 THz across the saddle)", "note": "The barrier is under 3 kT from 400 °C in RPBE. The motion is then no longer by separate hops, and the rate is only a scale.", "r²SCAN+rVV10": "7.7e8, 3.9e9, 2.5e10, 6.8e10", "PBEsol": "4.3e8, 2.4e9, 1.8e10, 5.3e10", "RPBE": "2.8e9, 1.1e10, 5.1e10, 1.2e11", "fastest_over_slowest": "6.5, 4.4, 2.9, 2.3"}, "descending by exchange": {"prefactor": "1.5e12, 1.5e12, 1.5e12, 1.5e12 (assumed to be that for hopping on the terrace, so these rates may be tenfold off or more)", "note": "The barrier is under 3 kT from 250 °C in r²SCAN+rVV10, PBEsol and RPBE. The motion is then no longer by separate hops, and the rate is only a scale.", "r²SCAN+rVV10": "1.8e10, 4.3e10, 1.2e11, 2.1e11", "PBEsol": "2.1e10, 4.9e10, 1.3e11, 2.2e11", "RPBE": "3.4e10, 7.3e10, 1.7e11, 2.8e11", "fastest_over_slowest": "1.9, 1.7, 1.5, 1.3"}}, "sites_and_saddles_in_r²SCAN+rVV10": {"terrace site": {"nearest_neighbours_A": "2 Al at 2.83, 1 Al at 2.92", "distance_beyond_the_edge's_row_A": -4.17, "height_over_the_edge's_row_A": 2.3, "most_displaced_atom_of_the_slab": "Al, by 0.06 Å", "adatom's_Hirshfeld_moment_muB": 0.0, "change_in_the_work_function_eV": -0.29, "atoms_around_the_adatom_A": "Mg 0.00 0.00 0.00; Al 1.46 0.19 -2.42; Al -1.47 0.19 -2.41; Al -0.01 -2.24 -1.89; Al -0.01 2.53 -2.79; Al 2.81 -2.21 -1.91; Al -2.83 -2.21 -1.91"}, "saddle on the terrace": {"energy_over_the_terrace_site_eV": 0.019, "nearest_neighbours_A": "1 Al at 2.77, 1 Al at 2.78, 1 Al at 3.19, 1 Al at 3.28", "distance_beyond_the_edge's_row_A": -3.6, "height_over_the_edge's_row_A": 2.26, "most_displaced_atom_of_the_slab": "Al, by 0.14 Å", "adatom's_Hirshfeld_moment_muB": 0.0, "change_in_the_work_function_eV": -0.29, "adatom's_rough_share_of_the_motion_along_the_path": 0.96, "atoms_around_the_adatom_A": "Mg 0.00 0.00 0.00; Al -0.80 0.80 -2.53; Al 0.71 -1.76 -2.03; Al 2.02 0.73 -2.36; Al -2.10 -1.62 -1.92; Al 0.66 3.11 -2.92"}, "site at the brink": {"energy_over_the_terrace_site_eV": -0.023, "nearest_neighbours_A": "1 Al at 2.81, 1 Al at 2.82, 1 Al at 2.83", "distance_beyond_the_edge's_row_A": -0.78, "height_over_the_edge's_row_A": 2.22, "most_displaced_atom_of_the_slab": "Al, by 0.11 Å", "adatom's_Hirshfeld_moment_muB": 0.0, "change_in_the_work_function_eV": -0.4, "atoms_around_the_adatom_A": "Mg 0.00 0.00 0.00; Al -0.03 1.17 -2.55; Al 1.45 -1.29 -2.04; Al -1.50 -1.28 -2.03; Al 2.79 1.13 -2.50; Al -2.86 1.14 -2.51"}, "saddle of the descent by a hop": {"energy_over_the_terrace_site_eV": 0.184, "nearest_neighbours_A": "2 Al at 2.77", "distance_beyond_the_edge's_row_A": 0.93, "height_over_the_edge's_row_A": 2.05, "most_displaced_atom_of_the_slab": "Al, by 0.17 Å", "adatom's_Hirshfeld_moment_muB": 0.3, "cell's_moment_muB": 0.32, "change_in_the_work_function_eV": -0.45, "adatom's_rough_share_of_the_motion_along_the_path": 0.98, "atoms_around_the_adatom_A": "Mg 0.00 0.00 0.00; Al 1.57 0.50 -2.22; Al -1.59 0.50 -2.22; Al -0.01 2.80 -2.66; Al 1.40 -1.65 -3.98; Al -1.41 -1.65 -3.98"}, "saddle of the descent by exchange": {"energy_over_the_terrace_site_eV": 0.091, "nearest_neighbours_A": "1 Al at 2.71, 1 Al at 2.77, 1 Al at 2.88, 1 Al at 3.02", "distance_beyond_the_edge's_row_A": -0.57, "height_over_the_edge's_row_A": 1.69, "most_displaced_atom_of_the_slab": "Al, by 1.25 Å, with its neighbours 2 Al at 2.56, 1 Mg at 2.71, 1 Al at 2.80, 1 Al at 2.92 Å", "adatom's_Hirshfeld_moment_muB": 0.0, "change_in_the_work_function_eV": -0.37, "adatom's_rough_share_of_the_motion_along_the_path": 0.23, "atoms_around_the_adatom_A": "Mg 0.00 0.00 0.00; Al -1.28 -1.86 -1.50; Al 0.99 1.55 -2.08; Al 2.32 -0.84 -1.49; Al -1.86 1.37 -1.95; Al -3.62 -0.83 -1.49; Al 0.89 -0.63 -3.87"}, "site at the step's foot": {"energy_over_the_terrace_site_eV": -0.785, "nearest_neighbours_A": "3 Al at 2.86, 2 Al at 2.88", "distance_beyond_the_edge's_row_A": 2.46, "height_over_the_edge's_row_A": 0.11, "most_displaced_atom_of_the_slab": "Al, by 0.13 Å", "adatom's_Hirshfeld_moment_muB": 0.0, "change_in_the_work_function_eV": -0.23, "atoms_around_the_adatom_A": "Mg 0.00 0.00 0.00; Al 0.00 -2.16 -1.88; Al -1.47 2.39 -0.59; Al 1.47 2.39 -0.59; Al -1.45 0.25 -2.48; Al 1.45 0.25 -2.48; Al 0.00 2.64 -3.00; Al 2.82 -2.15 -1.98; Al -2.82 -2.15 -1.98"}, "saddle along the step's foot": {"energy_over_the_terrace_site_eV": -0.549, "nearest_neighbours_A": "1 Al at 2.76, 1 Al at 2.84, 2 Al at 2.96", "distance_beyond_the_edge's_row_A": 2.87, "height_over_the_edge's_row_A": 0.06, "most_displaced_atom_of_the_slab": "Al, by 0.26 Å", "adatom's_Hirshfeld_moment_muB": 0.0, "change_in_the_work_function_eV": -0.23, "adatom's_rough_share_of_the_motion_along_the_path": 0.89, "atoms_around_the_adatom_A": "Mg 0.00 0.00 0.00; Al 0.00 0.70 -2.67; Al 0.00 2.77 -0.64; Al 1.41 -1.74 -1.94; Al -1.41 -1.74 -1.94; Al 2.81 0.64 -2.40; Al -2.82 0.64 -2.40; Al 2.84 2.77 -0.62; Al -2.84 2.78 -0.62"}}, "clean_surface": {"work_function_eV": {"r²SCAN+rVV10": 4.23, "PBEsol": 4.17, "RPBE": 4.04}}, "free_atom": {"moment_muB": {"r²SCAN+rVV10": 0.0, "PBEsol": 0.0, "RPBE": 0.0}}, "run_times": ["r²SCAN+rVV10 relaxation of a bulk metal in the DFT code (1 atoms): 7 s on 8 vCPUs (AMD EPYC).", "r²SCAN+rVV10 relaxation of a clean slab (80 atoms): 116 s on 16 vCPUs (AMD EPYC).", "search for sites and paths on the learned potential PET-MAD-S v1.6.0 (81 atoms): 434 s on 8 vCPUs (AMD EPYC).", "r²SCAN+rVV10 single points that steer the search in the DFT code, 5 runs (81 atoms): 11 to 15 s each on one H100.", "search for sites and paths on the learned potential PET-MAD-S v1.6.0, corrected to the DFT points so far, 4 runs (81 atoms): 179 to 566 s each on 8 vCPUs (AMD EPYC, Intel Xeon).", "r²SCAN+rVV10 points that settle a minimum, and its search for lower states, in the DFT code, 4 runs (81 atoms): 24 to 30 s each on one H100.", "r²SCAN+rVV10 points that settle a saddle, and its search for lower states, in the DFT code, 4 runs (81 atoms): 31 to 49 s each on one H100.", "r²SCAN+rVV10 single point of a clean slab, with the search for lower states, in the DFT code (80 atoms): 119 s on 16 vCPUs (AMD EPYC).", "r²SCAN+rVV10 states of a free atom in the DFT code (1 atoms): 36 s on 8 vCPUs (AMD EPYC).", "r²SCAN+rVV10 single points for the adatom's vibrations in the DFT code, 6 runs (81 atoms): 17 to 34 s each on one H100.", "PBEsol relaxation of a bulk metal in the DFT code (1 atoms): 5 s on 8 vCPUs (AMD EPYC).", "PBEsol relaxation of a clean slab, 2 runs (80 atoms): 12 to 68 s each on 16 vCPUs (AMD EPYC).", "PBEsol single point of a clean slab, with the search for lower states, in the DFT code (80 atoms): 74 s on 16 vCPUs (AMD EPYC).", "PBEsol states of a free atom in the DFT code (1 atoms): 6 s on 8 vCPUs (AMD EPYC).", "PBEsol points that settle a minimum, and its search for lower states, in the DFT code, 3 runs (81 atoms): 21 to 25 s each on one H100.", "PBEsol points that settle a saddle, and its search for lower states, in the DFT code, 4 runs (81 atoms): 22 to 35 s each on one H100.", "RPBE relaxation of a bulk metal in the DFT code (1 atoms): 6 s on 8 vCPUs (AMD EPYC).", "RPBE relaxation of a clean slab, 2 runs (80 atoms): 13 to 66 s each on 16 vCPUs (AMD EPYC).", "RPBE single point of a clean slab, with the search for lower states, in the DFT code (80 atoms): 107 s on 16 vCPUs (AMD EPYC).", "RPBE states of a free atom in the DFT code (1 atoms): 7 s on 8 vCPUs (AMD EPYC).", "RPBE points that settle a minimum, and its search for lower states, in the DFT code, 3 runs (81 atoms): 23 to 45 s each on one H100.", "RPBE points that settle a saddle, and its search for lower states, in the DFT code, 4 runs (81 atoms): 25 to 37 s each on one H100."]}